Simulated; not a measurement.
{"formula": "Cd2OSe", "space_group": "I-42d", "property": "Raman spectrum", "method": {"name": "harmonic modes at Γ, from force constants, Born charges and Raman tensors by perturbation theory in r²SCAN, with Placzek's formula for a powder's areas at 532 nm and 300 K, off resonance", "program": "The DFT code, with our own scripts for the modes, their symmetries and their areas", "known_error": "In our tests on 40 insulators, half of 110 measured Raman lines were met within 1.4%, and nine in ten within 7%."}, "notes": ["Strongest means of largest area. Widths aren't calculated, and a narrow line may stand taller.", "Only a few kinds of bond are examined in naming a mode's motion, so it may also stretch others.", "The remaining notes are on the crystal's structure and ground state.", "The gap of an oxide of Zn, Cd, In or tetravalent Sn in r²SCAN is often half the real one."], "caution": "Some of these results are doubtful; see the notes after them.", "structure": {"cell": {"a": 5.609, "c": 10.962}, "sites": [["Cd", "8d", 0.1815, 0.25, 0.125], ["O", "4a", 0, 0, 0], ["Se", "4b", 0, 0, 0.5]], "relaxed_in": "r²SCAN", "starting_structure": "a calculated one from the Alexandria database"}, "values": {"lines_allowed_by_symmetry": 13, "strongest_line_cm-1": null, "strongest_line_percent_of_area": null, "strongest_line_efficiency_1e-9_per_cm_per_sr": null, "total_efficiency_1e-9_per_cm_per_sr": null, "lines": [{"frequency_cm-1": 47, "symmetry": "E", "area_percent_of_strongest": null, "kinetic_energy_and_motion": "Cd 80%, Se 19%"}, {"frequency_cm-1": 75, "symmetry": "B1", "area_percent_of_strongest": null, "kinetic_energy_and_motion": "Cd 75%, Se 24%"}, {"frequency_cm-1": 84, "symmetry": "B2", "area_percent_of_strongest": null, "kinetic_energy_and_motion": "Cd 81%"}, {"frequency_cm-1": 86, "symmetry": "E", "area_percent_of_strongest": null, "kinetic_energy_and_motion": "Cd 90%"}, {"frequency_cm-1": 136, "symmetry": "A1", "area_percent_of_strongest": null, "kinetic_energy_and_motion": "Cd 100%"}, {"frequency_cm-1": 156, "symmetry": "B2", "area_percent_of_strongest": null, "kinetic_energy_and_motion": "Se 60%, Cd 40%"}, {"frequency_cm-1": 167, "symmetry": "E", "area_percent_of_strongest": null, "kinetic_energy_and_motion": "Se 70%, Cd 29%"}, {"frequency_cm-1": 182, "symmetry": "B1", "area_percent_of_strongest": null, "kinetic_energy_and_motion": "Se 76%, Cd 24%"}, {"frequency_cm-1": 187, "symmetry": "E", "area_percent_of_strongest": null, "kinetic_energy_and_motion": "Se 80%, Cd 20%"}, {"frequency_cm-1": 371, "symmetry": "E", "area_percent_of_strongest": null, "kinetic_energy_and_motion": "O 93%; stretches Cd–O"}, {"frequency_cm-1": 391, "symmetry": "B2", "area_percent_of_strongest": null, "kinetic_energy_and_motion": "O 90%; stretches Cd–O"}, {"frequency_cm-1": 397, "symmetry": "E", "area_percent_of_strongest": null, "kinetic_energy_and_motion": "O 95%; stretches Cd–O"}, {"frequency_cm-1": 429, "symmetry": "B1", "area_percent_of_strongest": null, "kinetic_energy_and_motion": "O 99%; stretches Cd–O"}], "optical_modes_by_where_symmetry_allows_them": {"Raman": "A1 + 3B1", "Raman and infrared": "3B2 + 6E", "neither Raman nor infrared": "2A2"}, "mean_electronic_permittivity": null}, "ground_state": {"method": "r²SCAN", "program": "dft", "energy_above_hull_meV_per_atom": 84, "magnetic_order": "none"}, "notes_on_the_results": {"notes": ["In r²SCAN the crystal has almost no gap, so any laser would be in resonance.", "In r²SCAN the least direct gap is only 0.29 eV, under our limit of 0.3 eV, below which the response to a field may not be converged.", "In r²SCAN the least direct gap is only 0.29 eV, under our limit of 0.7 eV, below which a response of third order depends strongly on the gap, and may not be converged. So the lines' areas, the permittivity and any longitudinal frequency are unsettled, and nothing that rests on them counts as a value.", "Its lines under 50 cm⁻¹ aren't counted among the strongest, in the shares or in the efficiencies. They lie close to the laser's own line, and their areas go nearly as the inverse square of an unsure frequency. As calculated, and in percent of the strongest line above 50 cm⁻¹, the area is 83 at 47 cm⁻¹.", "By the unsettled areas, the line of largest area above 50 cm⁻¹, at 136 cm⁻¹ and of symmetry A1, has an efficiency of 9868 × 10⁻⁹ per cm and steradian, and 60% of the area of all the transverse lines above 50 cm⁻¹. Together, they have 16483 × 10⁻⁹ per cm and steradian.", "In the vibration at 136 cm⁻¹, with the largest move of an atom taken as 0.1 Å, the first-order changes of length include +0.05 Å for Cd–O (2.21 Å long) and −0.07 Å for Cd–Se (2.65 Å long).", "With a least direct gap of only 0.29 eV in r²SCAN, the Raman strengths are rough, and in our test a gap of 1.2 eV gave ZnO the wrong strongest line. They grow fast as a gap narrows, so any error in the gap shows in them, and a laser of 2.33 eV that is near the real gap, or above it, gives other strengths, by resonance.", "Polar modes are given at their transverse frequencies, with only the Raman area that is scattered within about 15 cm⁻¹ of those. Their longitudinal and oblique waves scatter at other frequencies, up to 437 cm⁻¹, and are left out of the lines, the total and the shares.", "A separate calculation of its harmonic spectrum, by frozen waves, found no imaginary mode at its own wavevectors."]}, "run_times": {"this_property": ["r²SCAN DFPT Γ-point phonons with their ground state, 2 runs (8 atoms): 34 s (245 k-points) and 2.4 min (864 k-points) on 16 vCPUs (AMD EPYC).", "r²SCAN DFPT Γ-point phonons, permittivity and Born charges with their ground state (8 atoms, 245 k-points, further k-points of its own for the field's response): 74 s on 16 vCPUs (AMD EPYC).", "r²SCAN DFPT Raman tensors and χ⁽²⁾ with their ground state (8 atoms, 4×4×4 k-mesh, 8×8×8 k-mesh for the density and further k-points of its own for the field's response): 4.7 min on 16 vCPUs (AMD EPYC).", "Together these used 2.4 vCPU-hours."]}}